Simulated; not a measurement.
{"formula": "Sr4Nb2O9", "space_group": "P6_3/m", "property": "point defect", "of": {"defect": "O vacancy", "site": ["O", "12i", 0.0826, 0.3501, 0.6032]}, "method": {"name": "HSE06 supercell at one k-point, with the atoms held where r²SCAN left them after a search in PBEsol, and corrected for its size", "program": "VASP 6.6.1, with our DFT code for the band gap and the permittivities, and pydefect 0.10.1 for the correction", "known_error": "Seven anion vacancies' levels were 0.5 eV from measured ones on average."}, "notes": ["Charges from +2 to 0 were calculated, in a supercell of 90 atoms whose images lie 10.2 Å apart. There, at one mean-value k-point, away from Γ, VASP relaxed seven defect structures with PBEsol, and then, with r²SCAN, the best at each charge that the defect held. A relaxation stops, often at its first step in the second functional, once it is predicted to gain under 4 meV more in the first or 8 meV in the second, and that gain is counted. One that runs out of steps may have up to 50 meV left. The size correction (after Kumagai and Oba) uses a static permittivity of 16.5 to 19.6 by axis. Of three sites it is on the one that is lowest at a charge of +2, by 0.02 and 0.20 eV in PBEsol. Its other charges were started only there, and on another site its levels may differ. Of the nine sites that O has, only three were calculated.", "Only the nearest neighbours are listed, so longer bonds may be left out.", "In such a compound of Nb, HSE06's gap may be too wide as well as too narrow, and the levels' depths err with it.", "The remaining notes are on the crystal's structure and ground state.", "In a wide-gap oxide of Ti, V, Nb, Ta, Mo or W, the gap in r²SCAN is typically 0 to 15% below the measured edge of absorption, by our tests."], "caution": "Some of these results are doubtful; see the notes after them.", "structure": {"cell": {"a": 5.883, "c": 15.692}, "sites": [["Sr", "2a", 0, 0, 0.25], ["Sr", "2b", 0, 0, 0], ["Sr", "4f", "1/3", "2/3", 0.1389], ["Nb", "4f", "1/3", "2/3", 0.6542], ["O", "6h", 0.448, 0.0374, 0.25], ["O", "12i", 0.0826, 0.3501, 0.6032]], "relaxed_in": "r²SCAN", "starting_structure": "a calculated one from the Materials Project"}, "values": {"host_band_gap_eV": 5.42, "stable_charges": [2, 1, 0], "further_charges_may_be_stable": true, "transition_levels": [{"charges": "+2/+1", "above_valence_band_eV": 3.28, "below_conduction_band_eV": 2.13}, {"charges": "+1/0", "above_valence_band_eV": 3.74, "below_conduction_band_eV": 1.67}]}, "ground_state": {"method": "r²SCAN", "program": "our DFT code", "energy_above_hull_meV_per_atom": 0, "magnetic_order": "none"}, "notes_on_the_results": {"notes": ["VASP then ran HSE06 on three of the defect's structures and on the perfect cell, with the atoms held. Those are the states that were stable in r²SCAN or might become so, and the hybrid hasn't tested any other charge. The valence-band top is the perfect cell's highest level, moved by r²SCAN's step from its k-point to the true top, and the gap of 5.4 eV is HSE06's by our DFT code.", "As the Fermi level rises through the gap, the defect's charge goes from +2 to +1, then 0. (+2/+1) lies 3.28 eV above the valence-band top and 2.13 eV below the conduction-band bottom. (+1/0) lies 3.74 eV above the valence-band top and 1.67 eV below the conduction-band bottom. No negative state was found to be stable in the gap.", "Counting from the valence-band top, the study from r²SCAN's energies, in the same gap, has (+2/+1) at 3.31 eV; (+1/0) at 3.71 eV.", "At a charge of +2, one O atom nearby moves 1.0 Å, to lie between two empty sites, and then has 1 Nb at 1.88 Å and 1 Sr at 2.50 Å, while 2 other O atoms move 0.5 to 0.7 Å towards the site. At a charge of +1, with one unpaired electron and 69% of the atoms' spin on one Nb, its nearest Nb (at first 1.88 Å away) moves about 0.15 Å outwards. At a charge of 0, one O atom nearby moves 1.0 Å, and then has 1 Nb at 1.89 Å and 2 Sr at 2.45 to 2.58 Å.", "No run was made at a negative charge, since the search stops where PBEsol shows no level of the defect's own for more electrons, so such a state isn't ruled out.", "The remaining notes are on the crystal's structure and ground state.", "The crystal's relaxation began in space group P-1 with 30 atoms in the primitive cell, and ended within 0.03 Å of the higher symmetry of space group P6_3/m."]}, "run_times": {"this_property": ["Our DFT code, r²SCAN single point, 2 runs (30 atoms): 16 s (24 k-points) and 48 s (112 k-points) on 16 vCPUs (Intel Xeon).", "Our DFT code, HSE06 single point with band energies (30 atoms, 16 k-points, bands at 1 k-point): 4.0 min on 16 vCPUs (Intel Xeon).", "Our DFT code, r²SCAN single point with band energies (30 atoms, 50 k-points, bands at 4 k-points): 13 s on 16 vCPUs (Intel Xeon).", "Our DFT code, r²SCAN DFPT Γ-point phonons, permittivity and Born charges with their ground state (30 atoms, 24 k-points, 32-point k-mesh for the field's response in a reduced basis): 37 min on 16 vCPUs (Intel Xeon).", "pydefect, finite-size charge corrections, 10 runs: 2 to 4 s each on 4 vCPUs (AMD EPYC), summing to 26 s.", "Its runs, timed or not, include those on the perfect crystal, and the semilocal search for the defect's structures."]}}